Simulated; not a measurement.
{"formula": "PbS3", "space_group": "P2_1/m", "property": "band gap", "method": {"name": "HSE06, without phonons or spin–orbit coupling, but for the values that name the coupling", "program": "dft"}, "notes": ["HSE06's band edges were sought on its k-mesh, at points where the ground state's bands lie at or near their edges, and where its own levels pointed to a narrower gap. So a place that symmetry doesn't fix is usually taken from those bands, and is only rough.", "The change that spin–orbit coupling makes to the gap is from HSE06 made self-consistent with it.", "Coordinates of k are in the reciprocal axes of the conventional cell.", "The remaining notes are on the crystal's structure and ground state.", "The ground state's two gaps alone don't show whether spin–orbit coupling has inverted the bands."], "caution": "Some of these results are doubtful; see the notes after them.", "values": {"band_gap_eV": 0.59, "gap_type": "indirect", "valence_top_at": "Γ", "conduction_bottom_at": "near k = (0.2, 0, 0.05)", "least_direct_gap_eV": 0.69, "least_direct_gap_at": "near k = (0.14, 0, 0.03)", "band_gap_with_spin_orbit_eV": 0.6, "least_direct_gap_with_spin_orbit_eV": 0.7}, "structure": {"cell": {"a": 5.619, "b": 4.015, "c": 9.341, "beta": 105.21}, "sites": [["Pb", "2e", 0.1986, 0.25, 0.3607], ["S", "2e", 0.3483, 0.25, 0.861], ["S", "2e", 0.6947, 0.25, 0.9429], ["S", "2e", 0.7241, 0.25, 0.4414]], "relaxed_in": "r²SCAN+rVV10", "starting_structure": "a calculated one from the Alexandria database"}, "ground_state": {"method": "r²SCAN+rVV10", "program": "dft", "energy_above_hull_meV_per_atom": 84, "band_gap_eV": 0.36, "band_gap_with_spin_orbit_eV": 0.37, "magnetic_order": "none"}, "notes_on_the_results": {"notes": ["At their nearest, the two edges' k-points lie 0.24 Å⁻¹ apart.", "In so narrow a gap the coupling may have inverted the bands, which this calculation doesn't check."], "on_the_method": {"known_error": "In our tests on 27 semiconductors to which it gave under 1 eV, HSE06 missed the measured gap by 0.2 eV on average."}}, "run_times": {"this_property": ["HSE06 single point with band energies, 2 runs (8 atoms, bands at 8 k-points): 13 s (50 k-points) and 23 s (80 k-points) on 16 vCPUs (AMD EPYC).", "HSE06+SOC single point with band energies (8 atoms, 50 k-points, bands at 2 k-points): 71 s on 16 vCPUs (AMD EPYC).", "Together these used 29 vCPU-minutes."]}}